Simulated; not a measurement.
{"formula": "Ce3ZnS6", "space_group": "Cmc2_1", "property": "orbital make-up of the electronic states", "method": {"name": "r²SCAN, with Löwdin's projections of the states", "program": "our DFT code", "known_error": "In our tests on 61 crystals, our DFT code and VASP agreed within 0.05 eV on a centre and 1 point on a share nine times in ten, but another choice of orbitals often changes a share by 10 to 60% of itself, and typically moves a centre by 0.1 eV, or by 0.3 for an early metal's d and 0.7 for a metal's p."}, "notes": ["Our DFT code projects the states on free atoms' orbitals, made orthogonal by Löwdin's method, and our own script averages over energy, so counts and shares are approximate.", "A shell's centre is the mean energy of the middle 80% of its filled states, over all its element's atoms, and its marks are the means around their 10% and 90% points. Its count includes its share of the bonds, so a formally empty shell has one too.", "In our tests against measurement (in arXiv:1505.05245 and arXiv:2007.11150), r²SCAN put the d states of Zn and Cd 1.6 to 3.2 eV too high.", "Energies are from the Fermi level, and states are counted down to −12 eV, or −17 for Ce 5d, Zn 3d and S 3p. A shell may have gaps between its marks, so its centre is a mean and needn't be a level. Weight in a distant band can pull a mark far out, and the centre too.", "Densities of states are of both spins, and are converged to about 5%, except beside narrow peaks and in dips. Those at the Fermi level are averaged over about 0.1 eV, so beside a steep edge they take in its tail.", "Most metals' empty p shells aren't projected on, so their neighbours' counts and shares take in part of that weight.", "The d shell of Ce is wide enough to take in part of the neighbours' states, so its weight in the filled states and at the Fermi level can be too high.", "These states are calculated without spin–orbit coupling, which would split Ce 4f.", "The remaining notes are on the crystal's structure and ground state.", "r²SCAN leaves the 4f electron of trivalent Ce at the Fermi level, which can make an insulator a metal. A partly filled 4f shell has several states in r²SCAN, and a calculation can end in one that is up to 0.1 eV per atom above the lowest.", "r²SCAN can give a metal moments that are too large, or that the real one lacks, and can choose the wrong order."], "caution": "The crystal's structure or ground state is in some doubt; see the notes after the results.", "structure": {"cell": {"a": 10.953, "b": 13.529, "c": 6.589}, "sites": [["Ce", "4a", 0, 0.1067, 0], ["Ce", "8b", 0.1825, 0.3963, 0.0783], ["Zn", "4a", 0, 0.3032, 0.6196], ["S", "4a", 0, 0.2797, 0.2701], ["S", "4a", 0, 0.4618, 0.7695], ["S", "8b", 0.1604, 0.0253, 0.2891], ["S", "8b", 0.1654, 0.2334, 0.7976]], "relaxed_in": "r²SCAN", "starting_structure": "a calculated one from the Alexandria database"}, "values": {"filled_shells": {"Ce 5d": {"electrons_per_atom": 1.8, "centre_eV": null, "lower_mark_eV": null, "upper_mark_eV": -1.8}, "Ce 4f": {"electrons_per_atom": 1.1, "centre_eV": -0.65, "lower_mark_eV": -2.4, "upper_mark_eV": 0.0}, "Zn 3d": {"electrons_per_atom": 10.0, "centre_eV": -6.81, "lower_mark_eV": -6.9, "upper_mark_eV": -6.4}, "S 3p": {"electrons_per_atom": 4.7, "centre_eV": -2.62, "lower_mark_eV": -4.2, "upper_mark_eV": -1.4}}, "states_at_the_fermi_level_per_eV_per_atom": 1.42, "mean_states_per_eV_per_atom_in_ranges_from_the_fermi_level": {"−1.5 to 0 eV": 0.43, "−0.3 to 0 eV": 0.67, "0 to 0.3 eV": 0.33, "0 to 1.5 eV": 1.82}, "shares_at_the_fermi_level_percent": {"Ce 4f": 97, "S 3p": 2, "Ce 5d": 1}, "states_at_the_fermi_level_per_eV_per_atom_of_its_element": {"Ce 5d": 0.041, "Ce 4f": 4.59, "Zn 3d": 0.002, "S 3p": 0.046}}, "ground_state": {"method": "r²SCAN", "program": "our DFT code", "energy_above_hull_meV_per_atom": 31, "magnetic_order": "ferromagnetic", "kind_of_order_is_decided_in_this_method": false}, "notes_on_the_results": {"notes": ["Part of Ce 5d lies far down, among the s bands, which pull its lower mark down to −12.3 eV, and can pull its centre too, which comes out at −4.11 eV, so neither is given as a value.", "Within 1.5 eV of the Fermi level the density of states, per eV and atom and averaged over about 0.1 eV, is highest (5.93) at +1.45 eV. Unaveraged, it is under 0.002, as in a gap or a very light band, from about −1.02 to −0.07 eV.", "The remaining notes are on the crystal's structure and ground state.", "The magnetic order is undecided, since the lowest states are too close to rank with confidence."]}, "run_times": {"this_property": ["Our DFT code, r²SCAN single point with density of states (20 atoms, 96 k-points, 640-point k-mesh for the density of states, spin-polarised): 23 min on 16 vCPUs (Intel Xeon)."]}}